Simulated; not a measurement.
{"formula": "Cs2HfCl4F2", "space_group": "C2/m", "property": "relaxed structure and formation energy", "method": {"name": "r²SCAN+rVV10", "program": "dft", "known_error": "On compounds with a large volume per atom in our tests, it missed measured formation enthalpies by 0.06 eV per atom and volumes by 1.7% on average. Its competing phases and elements may have used any of our builds. Put on one zero, their energies agreed within 0.13 meV per atom in nine of ten, but about one magnetic run in fifty ended in another state."}, "notes": ["A learned potential took the relaxation's first steps, and DFT finished it. No distortion of lower symmetry was looked for, except any that an order of spins or orbitals brings, so the crystal may be unstable against one.", "The values with spin–orbit coupling rest on a further run, with no atom moved. All the others leave it out.", "The hull is built from a list of measured and predicted phases of these elements, in the same method. Most of those were relaxed by a learned potential and then loosely by DFT, which in a few left the potential's cell as it was.", "In our tests the cohesive energies of 22 transition metals missed by 0.4 eV per atom on average, and a compound carries its elements' errors in proportion.", "A label such as Cl1 counts that element's sites, in the structure's order.", "The formation energy is relative to bcc Cs, hcp Hf, Cl₂ molecules and F₂ molecules.", "Our list of phases has no other structure of this formula, so none was compared.", "The gap of a halide in r²SCAN+rVV10 is typically 25 to 35% too narrow, by our tests."], "values": {"formation_energy_eV_per_atom": -2.839, "energy_above_hull_meV_per_atom": 36, "cohesive_energy_eV_per_atom": 4.54, "band_gap_eV": 4.76, "gap_is_direct": false, "least_direct_gap_eV": 4.77, "density_g_per_cm3": 4.01, "volume_Å3_per_atom": 28.69, "magnetic_order": "none", "formation_energy_with_spin_orbit_eV_per_atom": -2.838, "band_gap_with_spin_orbit_eV": 4.74, "least_direct_gap_with_spin_orbit_eV": 4.76, "dimensions_of_bonding": 3, "is_polar": false, "nearest_neighbours_Å": {"Hf–F": 1.97, "Hf–Cl": 2.47, "Cs–F": 3.12}, "neighbours": {"Cs": "2 F at 3.12 Å (90° apart) and 8 Cl at 3.53 to 3.69 Å", "Hf": "2 F at 1.97 Å (180° apart) and 4 Cl at 2.47 Å [HfF₂Cl₄ octahedron]", "Cl1": "1 Hf at 2.47 Å and 4 Cs (2 at 3.56 and 2 at 3.58 Å)", "Cl2": "1 Hf at 2.47 Å and 4 Cs (2 at 3.53 and 2 at 3.69 Å)", "F": "1 Hf at 1.97 Å and 2 Cs at 3.12 Å"}, "lowest_mixture_of_other_formulas": [{"formula": "Cs2HfCl6", "space_group": "Fm-3m", "share_of_atoms": 0.6, "formation_energy_eV_per_atom": -2.414, "structure_is_from": "the Materials Project"}, {"formula": "CsHfF5", "space_group": "Cmce", "share_of_atoms": 0.311, "formation_energy_eV_per_atom": -3.917, "structure_is_by_analogy": true}, {"formula": "CsCl", "space_group": "Pm-3m", "share_of_atoms": 0.089, "formation_energy_eV_per_atom": -2.341, "structure_is_from": "the Materials Project"}], "energy_above_that_mixture_meV_per_atom": 36}, "structure": {"cell": {"a": 9.927, "b": 10.224, "c": 7.145, "beta": 134.58}, "sites": [["Cs", "4g", 0, 0.2167, 0], ["Hf", "2c", 0, 0, 0.5], ["Cl", "4h", 0, 0.2419, 0.5], ["Cl", "4i", 0.2854, 0, 0.9773], ["F", "4i", 0.1519, 0, 0.4164]], "relaxed_in": "r²SCAN+rVV10", "before_relaxation": {"source": "a calculated one, made by putting other elements into a structure from the Materials Project or the Crystallography Open Database and relaxing it with the learned potential PET-OMat", "space_group": "C2/m", "cell": {"a": 10.416, "b": 10.645, "c": 7.425, "beta": 134.4}, "sites": [["Cs", "4g", 0, 0.2178, 0], ["Hf", "2c", 0, 0, 0.5], ["Cl", "4h", 0, 0.2335, 0.5], ["Cl", "4i", 0.2851, 0, 0.9516], ["F", "4i", 0.127, 0, 0.3893]]}}, "notes_on_the_results": {"notes": ["No moments survive from a start with parallel spins.", "The band gap is indirect, from Γ to the zone-boundary point k = (1, 0, −0.5). The least direct gap lies at Γ. Here k is in the reciprocal axes of the conventional cell."]}, "run_times": {"relaxation_and_ground_state": ["The learned potential PET-MAD, first guess at the structure, which DFT may not use (9 atoms): 15 s on 4 vCPUs (AMD EPYC).", "r²SCAN+rVV10 single point, 3 runs (9 atoms): from 6 s (3×3×3 k-mesh) to 20 s (144 k-points) on 4 vCPUs, summing to 39 s.", "r²SCAN+rVV10 relaxation (9 atoms, 36 k-points, 6 steps): 19 s on 4 vCPUs (Intel Xeon 6975P-C).", "r²SCAN+rVV10 single point with band energies (9 atoms, 48 k-points, bands at 83 k-points): 8 s on 16 vCPUs (AMD EPYC).", "r²SCAN+rVV10 single point with band energies (9 atoms, 48 k-points, bands at 21 k-points): 9 s on 4 vCPUs (AMD EPYC).", "r²SCAN+rVV10+SOC single point with band energies (9 atoms, 3×3×3 k-mesh, bands at 12 k-points): 18 s on 4 vCPUs (Intel Xeon 6975P-C).", "Together these used 8.8 vCPU-minutes."]}}